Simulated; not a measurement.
{"formula": "Rb5EuMo4O16", "space_group": "P2/m", "property": "refractive index and optical absorption", "method": {"name": "r²SCAN by independent particles, moved to HSE06's gap, without excitons, local fields, phonons or spin–orbit coupling", "program": "dft", "known_error": "We have no test on magnets, and in our tests on 54 other crystals with direct gaps over 1.2 eV, it missed the refractive index measured below the gap by 3% on average."}, "notes": ["Spin–orbit coupling, which is left out, splits a partly filled f shell, and may change the gap and this spectrum markedly.", "The onsets share the error of HSE06's gap. We have no test on trivalent europium, whose empty 4f level may set the gap, and in our tests on three chalcogenides of divalent europium, whose gaps start from 4f levels, HSE06 was 1 to 1.5 eV narrower than the measured gap.", "Coordinates of k are in the reciprocal axes of the conventional cell.", "The remaining notes are on the crystal's structure and ground state.", "r²SCAN puts Eu's filled 4f levels too high, which narrows the gap of a compound of divalent Eu or closes it, and its volume can be 5% too small. It also binds trivalent Eu too weakly, by about 0.6 eV for each Eu atom beyond its usual error, in our test against measurement.", "Beside the open 4f shell of trivalent Ce, Eu or Yb, the gap in r²SCAN usually opens at the 4f levels, and was 4 to 8 times too narrow in our tests on five oxides.", "r²SCAN can choose the wrong magnetic order, or give one to a crystal that really has none."], "caution": "Some of these results are doubtful; see the notes after them.", "structure": {"cell": {"a": 8.059, "b": 6.142, "c": 9.877, "beta": 107.04}, "sites": [["Rb", "1a", 0, 0, 0], ["Rb", "2m", 0.4136, 0, 0.8085], ["Rb", "2n", 0.1441, 0.5, 0.7068], ["Eu", "1h", 0.5, 0.5, 0.5], ["Mo", "2m", 0.1996, 0, 0.4054], ["Mo", "2n", 0.2907, 0.5, 0.1019], ["O", "2m", 0.0279, 0, 0.6588], ["O", "2m", 0.2791, 0, 0.261], ["O", "2n", 0.1025, 0.5, 0.1555], ["O", "2n", 0.4769, 0.5, 0.2614], ["O", "4o", 0.2845, 0.2417, 0.5055], ["O", "4o", 0.295, 0.2711, -0.0034]], "relaxed_in": "r²SCAN", "starting_structure": "a guess, made by putting other elements into another crystal's structure, and relaxing or resizing it with learned potentials"}, "values": {"refractive_index_at_long_wavelengths": 1.78, "electronic_permittivity": 3.17, "refractive_index_at_589_nm": 1.81, "refractive_index_at_589_nm_by_polarisation": {"along b": 1.79, "nearly perpendicular to the bc plane": 1.81, "at 4° from c": 1.83}, "birefringence_at_long_wavelengths": 0.035, "birefringence_at_589_nm": 0.04, "abbe_number": 32, "onset_of_direct_absorption_at_1_per_μm_eV": 3.09, "onset_above_band_gap_eV": 0.03, "onset_of_direct_absorption_at_10_per_μm_eV": 7.0, "direct_absorption_at_589_nm_per_μm": 0, "efficiency_of_an_ideal_solar_cell_0.5_μm_thick_by_direct_absorption_percent": 2.9}, "ground_state": {"method": "r²SCAN", "program": "dft", "energy_above_hull_meV_per_atom": 0, "magnetic_order": "ferromagnetic", "kind_of_order_is_decided_in_this_method": false}, "notes_on_the_results": {"notes": ["Every transition is moved up by 2.33 eV, which makes the least direct gap 3.06 eV, as in HSE06. That is also its band gap.", "The transition across r²SCAN's least direct gap, at the zone-boundary point k = (0.5, 0, −0.5), is forbidden or nearly so: its Kane energy 2|p|²/m is under 0.01 eV. No transition at that point up to 3.0 eV higher has a mean Kane energy of 1 eV.", "Some polarisation reaches 1 per μm at 3.06 eV, and each has done so by 3.61 eV. But they don't all reach it at once until 3.89 eV.", "Up to 10 eV, the mean ε₂, smoothed by 0.1 eV, has peaks of 0.31 at 3.3 eV and 6.2 at 7.6 eV.", "Sunlight (AM1.5G) offers 1.6 mA/cm² above the band gap of 3.06 eV, of which a film 500 nm thick on a mirror, with no reflection at its front, absorbs 1.1. With only the radiative loss of a perfect absorber with that gap, a film's efficiency would be 2.9%. That is as uncertain as the absorption near the edge.", "The shift exceeds the gap that it corrects, so the strength of the absorption near the edge is uncertain. Where that absorption is strong, the index is uncertain too, even at long wavelengths. In a magnet one shift for all transitions is crude, and those within an ion's own shell, which colour many such crystals, are missing. r²SCAN misplaces the f levels of Eu, so the transitions from or to them are unreliable.", "The remaining notes are on the crystal's structure and ground state.", "Its Eu has a moment of about 6 μB, which marks it as trivalent, or nearly so. The real trivalent ion has no moment in its ground state, since its orbital moment, which is left out here, cancels its spin. r²SCAN also puts its one empty majority-spin 4f level at or just above the Fermi level, which closes any real gap or makes it far too narrow.", "The magnetic order is undecided, since the lowest states are too close to rank with confidence."]}, "run_times": {"this_property": ["HSE06 single point with band energies (26 atoms, 18 k-points, bands at 6 k-points, spin-polarised): 74 s on 16 vCPUs (Intel Xeon).", "r²SCAN single point with independent-particle optics (26 atoms, 96 k-points, 235 bands, k·p interpolation between the k-points, spin-polarised): 2.1 min on 16 vCPUs (Intel Xeon).", "r²SCAN single point with independent-particle optics (26 atoms, 96 k-points, 1 k-point for the optics, 68 empty bands, spin-polarised): 2.6 min on 16 vCPUs (Intel Xeon).", "Together these used 96 vCPU-minutes."]}}